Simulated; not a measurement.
{"material": "amorphous Hf₈₅Al₁₅ oxynitride with 15% N", "family": "amorphous high-κ oxides", "design": {"base": "Hf", "second": "Al", "second_percent": 15, "third": null, "third_percent": 0, "fourth": null, "fourth_percent": 0, "nitrogen": 15}, "nominal_atomic_percent": {"Al": 5.38, "Hf": 30.46, "N": 9.62, "O": 54.54}, "method": "One cell of this glass, which learned potentials quenched from the melt and DFT then relaxed. One cell's values scatter about the glass's. Springs kept the hot anions from pairing. So fast a quench leaves more disorder than a real glass has, and the composition may really crystallise or unmix. VASP then calculated the cells in r²SCAN+rVV10 at one k-point, without spin. A cell counts as relaxed if no force is over 0.15 eV/Å. A learned potential proposes how the ions follow a strain or a field, and directions in which it slides are pinned. That can leave one cell's modulus a fifth too high. The moduli are Voigt's averages, an upper bound. Neighbours are counted within 1.32 times the cation's usual distance to its three nearest anions, and their means are over the cations. The mean bond length averages each kind of bond's median. The formation energy is from the elements' crystals and molecules, whose runs had their own cutoff and k-meshes, with no correction. The electrons' responses are plain r²SCAN's. The spectrum is of independent electrons on a finer mesh, with the empty bands raised by HSE06's shift. Tauc's line is fitted where α is 30,000 to 200,000 per cm, and no gap is given where it ends well below the cells' lowest transitions. The index is at 633 nm, from ε∞ in a finite field, with that spectrum's dispersion.", "check_against_measurements": {"summary": "Against measurements on dense films and bulk glasses of oxides and oxynitrides, this method's mean error, and its root-mean-square error in a change, were: density 1% low and 5% (45 cases); Young's modulus 18% low and 21% (29 cases); index 1% high and 3% (34 cases); dielectric constant κ 3% low and 37% (76 cases); Tauc gap 13% low and 23% (31 cases, and 1 with no value). Over amorphous materials of all sorts, they were 1% high and 2% for 50 bond lengths, and 1% high and 13% for 53 coordination numbers. No formation energy or thermal conductivity was compared.", "properties": {"density": {"bar": "met", "least_change_taken_as_resolved": "12%"}, "Young's modulus": {"bar": "missed, with an error in a change of 21% (23% among films), against a bar of 11% and 64% for predicting no change", "least_change_taken_as_resolved": "26%"}, "refractive index": {"bar": "missed, with an error in a change of 4.1% among films, against a bar of 3.5% and 19% for predicting no change", "least_change_taken_as_resolved": "7%"}, "dielectric constant κ": {"bar": "missed, with an error in a change of 37% (45% among films), against a bar of 15% and 90% for predicting no change", "least_change_taken_as_resolved": "57%"}, "Tauc gap": {"bar": "missed, with an error in a change of 23%, against a bar of 9% and 39% for predicting no change", "least_change_taken_as_resolved": "26%"}, "mean bond length": {"bar": "missed, with an error in a change of 2.7% among films, against a bar of 2% and 22% for predicting no change", "least_change_taken_as_resolved": "4%"}, "mean coordination number": {"bar": "missed, with an error in a change of 13% (15% among films), against a bar of 10% and 69% for predicting no change", "least_change_taken_as_resolved": "17%"}}}, "atoms_in_the_cell": {"Al": 5, "Hf": 30, "N": 9, "O": 54}, "density_g_per_cm3": 9.03, "youngs_modulus_gpa": 184.84, "mean_coordination": 6.057, "mean_bond_length_angstrom": 2.092, "formation_energy_ev_per_atom": -3.362, "bulk_modulus_gpa": 154.872, "shear_modulus_gpa": 71.033, "failures": [], "structure_from_the_learned_potential": {"cubic_cell_side_angstrom": 10.627, "positions_angstrom": {"Al": [[6.148, 5.267, 7.634], [3.9, 0.516, 6.24], [7.579, 7.69, 6.431], [8.887, 0.775, 5.177], [7.01, 10.43, 0.128]], "Hf": [[7.31, 9.067, 3.381], [5.632, 7.959, 0.792], [2.22, 2.667, 2.143], [2.478, 5.997, 6.761], [2.328, 8.983, 5.211], [6.177, 5.371, 2.465], [4.285, 3.612, 4.924], [6.908, 2.086, 2.666], [8.588, 5.805, 10.553], [0.959, 0.921, 7.714], [5.049, 6.947, 4.947], [0.067, 9.216, 2.989], [10.131, 0.895, 0.166], [6.114, 1.68, 7.381], [3.989, 0.074, 2.916], [4.646, 8.552, 8.086], [10.121, 6.613, 4.424], [3.749, 5.642, 10.117], [0.936, 4.602, 0.078], [8.834, 3.472, 8.399], [9.854, 6.655, 7.786], [1.073, 8.268, 9.835], [3.282, 2.909, 8.463], [6.17, 2.979, 10.3], [0.594, 3.616, 5.42], [8.922, 10.339, 7.907], [2.63, 6.432, 2.398], [9.794, 3.304, 2.464], [7.972, 4.15, 4.993], [3.903, 0.226, 10.229]], "N": [[4.891, 1.781, 9.186], [10.156, 0.54, 6.422], [7.015, 6.412, 0.888], [9.918, 4.644, 4.108], [3.547, 7.754, 6.527], [0.546, 2.602, 0.93], [8.786, 8.426, 7.506], [4.255, 2.287, 6.568], [1.989, 6.545, 0.206]], "O": [[8.544, 2.216, 4.207], [8.942, 7.808, 3.298], [1.922, 10.012, 3.398], [4.41, 6.235, 1.315], [6.94, 3.758, 6.93], [9.452, 3.551, 6.477], [1.555, 2.781, 7.162], [4.212, 9.419, 1.377], [7.818, 4.054, 2.705], [0.446, 8.407, 5.046], [3.604, 2.107, 3.627], [3.043, 9.212, 9.305], [2.74, 4.985, 8.393], [2.396, 4.526, 5.257], [5.718, 9.606, 9.844], [3.209, 1.119, 1.275], [7.563, 0.578, 6.436], [8.042, 5.595, 8.454], [5.803, 7.636, 2.956], [7.444, 2.007, 8.822], [6.257, 1.226, 0.806], [8.667, 6.351, 5.922], [2.334, 10.487, 6.636], [8.018, 3.845, 10.34], [3.267, 7.573, 3.993], [7.202, 9.204, 1.349], [0.224, 10.068, 9.019], [0.249, 9.784, 1.051], [10.389, 4.766, 9.073], [6.142, 3.05, 4.369], [6.111, 7.059, 7.216], [8.77, 1.629, 1.626], [8.499, 10.552, 9.941], [0.793, 2.516, 3.665], [0.505, 5.81, 6.224], [9.972, 5.037, 1.237], [6.718, 5.701, 4.467], [4.071, 10.145, 4.826], [5.65, 3.542, 1.567], [4.88, 7.205, 9.575], [6.612, 8.457, 5.191], [5.108, 10.393, 7.318], [5.312, 4.509, 9.076], [0.811, 7.28, 2.797], [9.882, 7.302, 9.865], [6.112, 0.263, 3.27], [10.079, 1.913, 8.976], [9.028, 10.246, 3.821], [2.383, 1.283, 9.255], [2.926, 3.749, 10.555], [1.186, 7.352, 8.079], [1.928, 4.628, 2.239], [4.657, 5.235, 6.318], [4.349, 5.307, 3.622]]}}, "structure_relaxed_by_dft": {"cubic_cell_side_angstrom": 10.602, "positions_angstrom": {"Al": [[6.128, 5.249, 7.621], [3.898, 0.504, 6.224], [7.56, 7.683, 6.425], [8.875, 0.769, 5.149], [7.005, 10.398, 0.125]], "Hf": [[7.273, 9.055, 3.377], [5.616, 7.94, 0.789], [2.238, 2.681, 2.08], [2.466, 5.965, 6.765], [2.31, 8.965, 5.216], [6.162, 5.36, 2.475], [4.263, 3.6, 4.898], [6.89, 2.073, 2.664], [8.565, 5.805, 10.517], [0.972, 0.93, 7.692], [5.038, 6.939, 4.949], [0.056, 9.185, 2.974], [10.124, 0.896, 0.161], [6.103, 1.686, 7.334], [3.949, 0.062, 2.911], [4.64, 8.531, 8.059], [10.091, 6.597, 4.405], [3.773, 5.62, 10.121], [0.94, 4.625, 0.063], [8.81, 3.453, 8.373], [9.837, 6.626, 7.755], [1.077, 8.261, 9.812], [3.277, 2.913, 8.447], [6.171, 2.964, 10.286], [0.588, 3.596, 5.388], [8.899, 10.342, 7.892], [2.628, 6.431, 2.396], [9.773, 3.301, 2.445], [7.954, 4.141, 4.985], [3.909, 0.23, 10.189]], "N": [[4.888, 1.784, 9.153], [10.151, 0.546, 6.384], [6.987, 6.382, 0.887], [9.885, 4.626, 4.092], [3.527, 7.722, 6.52], [0.544, 2.615, 0.899], [8.771, 8.419, 7.506], [4.226, 2.278, 6.551], [2.0, 6.546, 0.219]], "O": [[8.528, 2.211, 4.188], [8.903, 7.791, 3.293], [1.908, 9.986, 3.39], [4.412, 6.217, 1.332], [6.919, 3.743, 6.925], [9.423, 3.548, 6.458], [1.554, 2.795, 7.154], [4.19, 9.375, 1.376], [7.793, 4.05, 2.71], [0.427, 8.391, 5.028], [3.594, 2.104, 3.604], [3.033, 9.181, 9.278], [2.702, 4.978, 8.434], [2.386, 4.512, 5.23], [5.714, 9.583, 9.813], [3.211, 1.104, 1.256], [7.554, 0.575, 6.401], [8.001, 5.587, 8.426], [5.793, 7.61, 2.958], [7.429, 1.971, 8.795], [6.242, 1.211, 0.803], [8.647, 6.349, 5.912], [2.344, 10.451, 6.644], [8.008, 3.83, 10.307], [3.255, 7.573, 3.993], [7.181, 9.179, 1.348], [0.227, 10.06, 8.987], [0.277, 9.753, 1.034], [10.345, 4.767, 9.034], [6.132, 3.034, 4.379], [6.086, 7.033, 7.186], [8.748, 1.625, 1.611], [8.498, 10.516, 9.929], [0.799, 2.515, 3.624], [0.498, 5.774, 6.199], [9.949, 5.033, 1.215], [6.686, 5.68, 4.489], [4.063, 10.106, 4.82], [5.63, 3.523, 1.577], [4.869, 7.183, 9.548], [6.588, 8.446, 5.19], [5.113, 10.362, 7.297], [5.289, 4.484, 9.06], [0.796, 7.262, 2.785], [9.865, 7.283, 9.838], [6.087, 0.262, 3.27], [10.051, 1.904, 8.944], [9.002, 10.228, 3.79], [2.382, 1.287, 9.244], [2.939, 3.732, 10.595], [1.188, 7.325, 8.053], [1.904, 4.638, 2.235], [4.625, 5.202, 6.341], [4.333, 5.305, 3.624]]}}, "run_times": ["melt and quench on the learned potential PET-MAD-S 1.6 (with VASP's single points, to correct its pressure), 6 runs (98 to 103 atoms): 5,694 to 10,044 s each on 4 vCPUs (AMD EPYC).", "r²SCAN+rVV10 relaxation in VASP, 6 runs (98 to 103 atoms): 302 to 502 s each on 16 vCPUs (AMD EPYC, Intel Xeon).", "r²SCAN response to a field in VASP, 4 runs (98 to 103 atoms): 1,153 to 2,288 s each on 16 vCPUs (AMD EPYC, Intel Xeon).", "r²SCAN+rVV10 force constants in VASP, 4 runs (98 to 103 atoms): 561 to 811 s each on 16 vCPUs (AMD EPYC, Intel Xeon).", "r²SCAN+rVV10 elastic constants in VASP, 6 runs (98 to 103 atoms): 873 to 1,300 s each on 16 vCPUs (AMD EPYC, Intel Xeon).", "HSE06 levels in VASP, 4 runs (98 to 103 atoms): 159 to 264 s each on 16 vCPUs (AMD EPYC, Intel Xeon).", "r²SCAN optical spectrum in VASP, 4 runs (98 to 103 atoms): 486 to 862 s each on 16 vCPUs (AMD EPYC, Intel Xeon)."]}